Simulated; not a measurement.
{"formula": "Fe", "space_group": "P6_3/mmc", "property": "optical response and colour of a metal", "method": {"name": "r²SCAN", "program": "dft", "known_error": "In our tests on 21 metals, its reflectance near 633 nm missed the measured one by 4 percentage points in the median, but by 19 to 28 in copper, TiN and AuAl₂, and in an earlier test by 38 in VN."}, "notes": ["The spectrum is that of independent particles, without local fields or spin–orbit coupling. The free electrons' damping isn't calculated, but taken as 0.1 eV. The transitions between bands are smeared by 0.1 eV, and their lifetimes, which would smooth peaks and dips, are left out.", "A reflectance is a flat surface's at normal incidence, and the colour is that of its mirror reflection in daylight. They and ε are means over polarisations. The film is free-standing and has that mean ε, and the sunlight is AM1.5G. The sphere is far smaller than the wavelength, and a value for a range is a mean over photon energy. The dip is the lowest clear local minimum from 390 to 750 nm, and its place is only rough.", "These are the figures of the magnetic order that is given, and can change much with that order. The plasma energy and colour can be far off if the moments are false.", "The lowest plasmon is taken as the first energy at which ε₁ rises through zero with an ε₂ under 2, or under 5 if that zero is sharp. The strongest peak of energy loss can lie far higher. Over 8 eV ε₁ often grazes zero, so the plasmon can be many eV wide, and another zero could have counted. Its energy hasn't been tested against measurement.", "The remaining notes are on the crystal's structure and ground state.", "r²SCAN can give a metal moments that are too large, or that the real one lacks, and can choose the wrong order."], "caution": "The crystal's structure or ground state is in some doubt; see the notes after the results.", "structure": {"cell": {"a": 2.531, "c": 4.39}, "sites": [["Fe", "2c", "1/3", "2/3", 0.25]], "relaxed_in": "r²SCAN", "starting_structure": "a calculated one from the Materials Project"}, "values": {"unscreened_plasma_energy_of_free_electrons_eV": 6.98, "least_unscreened_plasma_energy_over_polarisations_eV": 6.86, "polarisation_of_plasmon_and_onset": "none, as they are those of the mean ε", "lowest_plasmon_eV": 14.51, "interband_onset_eV": null, "reflectance_percent": {"450 nm": 55, "550 nm": 54, "633 nm": 60, "650 nm": 59}, "permittivity_at_633_nm": {"ε1": -4.1, "ε2": 24}, "dip_in_reflectance": {"wavelength_nm": 530, "reflectance_percent": 53}, "interband_ε2": {"0.5 eV": 21, "0.75 eV": 19, "1 eV": 13, "1.25 eV": 13, "1.5 eV": 16, "2 eV": 22, "3 eV": 17, "5 eV": 6.1}, "plasmonic_quality_−ε1/ε2_at_633_nm": 0.17, "colour_CIELAB": {"L*": 79, "a*": 4, "b*": 0, "C*": 4}, "sunlight_absorbed_by_an_opaque_piece_percent": 36, "daylight_through_a_10_nm_film_percent": 23, "width_of_hyperbolic_range_eV": 0.0, "absorption_of_a_small_sphere_in_water_um2_per_um3": {"400 to 700 nm": 14, "700 to 1350 nm": 6.4}, "mean_interband_ε2_from_800_to_2500_nm": 16}, "measured": ["Measured on Fe (Im-3m): plasma energy 4.09 eV (Drude fit by eye to infrared optical constants).", "Measured on Fe (Im-3m): plasma energy 3.94 eV (from infrared Drude fit, optical)."], "ground_state": {"method": "r²SCAN", "program": "dft", "energy_above_hull_meV_per_atom": 168, "magnetic_order": "ferromagnetic"}, "notes_on_the_results": {"notes": ["The free electrons' plasma energy is 6.98 eV (6.9 across c and 7.2 along c). The mean ε₁ first rises through zero at 1.64 eV, but with an ε₂ of 19 that is too damped to count as a plasmon. The lowest zero that is sharp, or has little loss, is the plasmon at 14.51 eV.", "Up to 8 eV, the mean ε₂ of the transitions between bands has local peaks of 24 at 1.9 eV and 5.5 at 7.6 eV. It is already over 1 at 0.3 eV, the lowest energy that is looked at, so no onset is given. A clear window, in which it stays under 1 just above the plasmon, is looked for only where the plasmon lies under 5 eV.", "At 633 nm, depending on the polarisation, it reflects 58% across c and 62% along c, a contrast of 3 points by the unrounded values.", "Between 0.5 and 5 eV, a small sphere of it in water absorbs with its most prominent peak at 1.45 eV, where its cross-section for each volume is 9.8 μm² per μm³ and ε is −4.1 + 11i for the polarisation that absorbs most. By 5 eV that cross-section has risen further, to 84. The sphere's plasmon needs ε₁ near −3.5 and a small ε₂.", "From 1.57 eV to 1.89 eV, ε₁ is negative for one polarisation and positive for another, and that is the widest of several such stretches. But to count as hyperbolic it has to be larger in size than ε₂ in both, and no such range is 0.05 eV wide. Within that stretch it comes nearest at 1.86 eV, where ε is −2.1 + 23i across c and 2.8 + 28i along c.", "The remaining notes are on the crystal's structure and ground state.", "Another structure of this formula, a measured one (COD 9006587) in space group Im-3m, lies 168 meV per atom below the crystal."]}, "run_times": {"this_property": ["r²SCAN single point with independent-particle optics (2 atoms, 10,140 k-points, 19 empty bands, spin-polarised): 7.2 min on 4 vCPUs (Intel Xeon)."]}}